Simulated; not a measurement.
{"formula": "CsAgZnS2", "space_group": "Cmme", "property": "orbital make-up of the electronic states", "method": {"name": "r²SCAN+rVV10, with Löwdin's projections of the states", "program": "our DFT code", "known_error": "In our tests on 61 crystals, our DFT code and VASP agreed within 0.05 eV on a centre and 1 point on a share nine times in ten, but another choice of orbitals often changes a share by 10 to 60% of itself, and typically moves a centre by 0.1 eV, or by 0.3 for an early metal's d and 0.7 for a metal's p."}, "notes": ["Our DFT code projects the states on free atoms' orbitals, made orthogonal by Löwdin's method, and our own script averages over energy, so counts and shares are approximate.", "A shell's centre is the mean energy of the middle 80% of its filled states, over all its element's atoms, and its marks are the means around their 10% and 90% points. Its count includes its share of the bonds, so a formally empty shell has one too.", "In our tests against measurement (in arXiv:1505.05245 and arXiv:2007.11150), r²SCAN put the d states of Zn and Cd 1.6 to 3.2 eV too high.", "Energies are from the valence-band top, and states are counted down to −12 eV, or −17 for Cs 5p, Zn 3d and S 3p. A shell may have gaps between its marks, so its centre is a mean and needn't be a level. Weight in a distant band can pull a mark far out, and the centre too.", "The shares of the highest filled and the lowest empty state are means over any states that are degenerate with them. Those within 0.3 eV can differ, since a flatter band nearby can outweigh that state.", "The empty d shell of Cs isn't projected on, so the other atoms' shares take in part of that weight.", "These states are calculated without spin–orbit coupling, which would split Cs 5p.", "The remaining notes are on the crystal's structure and ground state.", "r²SCAN+rVV10 puts Cu's and Ag's filled d levels too high, so such a compound's gap is typically 0.6 to 1.1 eV too narrow, and can close."], "caution": "Some of these results are doubtful; see the notes after them.", "structure": {"cell": {"a": 5.942, "b": 13.575, "c": 6.358}, "sites": [["Cs", "4g", 0, 0.25, 0.2377], ["Ag", "4c", 0, 0, 0], ["Zn", "4b", 0.25, 0, 0.5], ["S", "8m", 0, 0.1007, 0.6954]], "relaxed_in": "r²SCAN+rVV10", "starting_structure": "a calculated one, made by putting other elements into a structure from the Materials Project or the Crystallography Open Database and relaxing it with the learned potential PET-OMat"}, "values": {"filled_shells": {"Cs 5p": {"electrons_per_atom": 6.0, "centre_eV": -8.39, "lower_mark_eV": -8.6, "upper_mark_eV": -8.0}, "Ag 4d": {"electrons_per_atom": 9.8, "centre_eV": -3.62, "lower_mark_eV": -4.7, "upper_mark_eV": -2.1}, "Zn 3d": {"electrons_per_atom": 10.0, "centre_eV": -6.28, "lower_mark_eV": -6.5, "upper_mark_eV": -5.6}, "S 3p": {"electrons_per_atom": 5.2, "centre_eV": -2.33, "lower_mark_eV": -5.2, "upper_mark_eV": -0.8}}, "shares_within_0.3_eV_of_the_valence_band_top_percent": {"S 3p": 54, "Ag 4d": 31, "Zn 3d": 1, "the rest": 13}, "shares_within_0.3_eV_of_the_conduction_band_bottom_percent": {"S 3p": 8, "Ag 4d": 2, "the rest": 90}, "shares_of_the_highest_filled_state_percent": {"S 3p": 50, "Ag 4d": 36, "the rest": 13}, "shares_of_the_lowest_empty_state_percent": {"S 3p": 3, "the rest": 97}}, "ground_state": {"method": "r²SCAN+rVV10", "program": "our DFT code", "energy_above_hull_meV_per_atom": 0, "magnetic_order": "none"}, "notes_on_the_results": {"notes": ["The highest energy at which Cs 5p holds most of the states is −8.06 eV, and the next band begins 1.30 eV above that.", "The rest of the states lies in shells that aren't named, such as most elements' outer s, or in no orbital, as between the atoms. At the conduction-band bottom it is so large that the named shells are a poor description. Most metals' empty p shells aren't projected on, so their neighbours' counts and shares take in part of that weight."]}, "run_times": {"this_property": ["Our DFT code, r²SCAN+rVV10 single point with density of states (10 atoms, 100 k-points, 900-point k-mesh for the density of states): 24 s on 16 vCPUs (AMD EPYC)."]}}